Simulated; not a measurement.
{"formula": "CeMn2UO8", "space_group": "I-4", "property": "magnetic ground state among collinear orders", "method": {"name": "r²SCAN+U (U = 1 eV on Ce, 1.7 eV on Mn and 1 eV on uranium)", "program": "dft", "known_error": "On oxides and halides with a U in our tests, it told rightly whether a magnet has a net moment or is an antiferromagnet in 158 of 184, missed measured ordered moments by 0.3 μB on average, and gave an order to 10 of 11 that really have none."}, "notes": ["The moments are spins alone, and a site's is that within a sphere whose radius is about 0.4 of its atom's shortest bond.", "A label such as Mn1 counts that element's sites, in the structure's order.", "The values with spin–orbit coupling rest on a further run, with no atom moved and the spins started along c. All the others leave it out.", "In our tests on oxides, the gap in r²SCAN with a U missed measured ones by 0.5 eV on average, and was about as often too wide as too narrow."], "caution": "Some of these results are doubtful; see the notes after them.", "values": {"magnetic_order": "ferromagnetic", "kind_of_order_is_decided_in_this_method": true, "net_moment_μB_per_formula_unit": 8.0, "magnetisation_T": 0.64, "site_moments_μB": {"Ce": 0.12, "Mn1": 3.21, "Mn2": 3.25, "U": 0.25}, "with_spin_orbit": {"sizes_of_spin_moments_μB": {"Mn": 3.23, "U": 0.23}, "net_spin_moment_μB_per_formula_unit": 7.99}, "without_it_on_the_same_k_points": {"sizes_of_spin_moments_μB": {"Mn": 3.23, "U": 0.25}, "net_spin_moment_μB_per_formula_unit": 8.0}, "list_of_orders": [{"order": "parallel spins", "energy_meV_per_magnetic_atom": 0}, {"order": "spins opposed in half of the Mn1–Mn2 pairs at 3.75 Å, none of the Mn1–Mn1 pairs at 5.20 Å and all of the Mn2–Mn2 pairs at 5.20 Å", "energy_meV_per_magnetic_atom": 5.0}, {"order": "spins opposed in half of the Mn1–Mn2 pairs at 3.75 Å, none of the Mn1–Mn1 pairs at 5.20 Å and none of the Mn2–Mn2 pairs at 5.20 Å", "energy_meV_per_magnetic_atom": 5.9}, {"order": "spins opposed in all of the Mn1–Mn2 pairs at 3.75 Å, none of the Mn1–Mn1 pairs at 5.20 Å and none of the Mn2–Mn2 pairs at 5.20 Å", "energy_meV_per_magnetic_atom": 10.2}]}, "structure": {"cell": {"a": 5.205, "c": 10.812}, "sites": [["Ce", "2a", 0, 0, 0], ["Mn", "2b", 0, 0, 0.5], ["Mn", "2c", 0, 0.5, 0.25], ["U", "2d", 0, 0.5, 0.75], ["O", "8g", 0.1648, 0.2837, 0.5743], ["O", "8g", 0.1864, 0.7821, 0.1869]], "relaxed_in": "r²SCAN+U (U = 1 eV on Ce, 1.7 eV on Mn and 1 eV on uranium)", "starting_structure": "a calculated one from the Alexandria database"}, "ground_state": {"method": "r²SCAN+U", "program": "dft", "energy_above_hull_meV_per_atom": 155}, "notes_on_the_results": {"notes": ["By their coarse meshes of k-points, the list's energies can be several meV off.", "This is the lowest state found from eight collinear starts. The list's distances and energies, per Mn, are from rougher runs with fewer k-points, on the structure relaxed from parallel spins. With the full k-points, and relaxed only where that promised a gain, the best other state of short period (spins opposed in half of the Mn1–Mn2 pairs at 3.75 Å, none of Mn1–Mn1 at 5.20 Å and none of Mn2–Mn2 at 5.20 Å) lies 5.9 meV per Mn higher. An order that turns over less often, as with two layers up and two down, or unevenly, as with one spin in four, lies closer to parallel spins, at +5.0 meV per Mn with the full k-points, but isn't counted as the best other state. The list leaves out further states, from +6.3 up.", "The electrons with a U may settle in several states, and this is the lowest that a search found in this cell."]}}